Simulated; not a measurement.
{"formula": "VO(PO4)", "space_group": "P4/n", "property": "point defect", "of": {"defect": "V vacancy"}, "method": {"name": "HSE06 supercell at one k-point, with the atoms held where r²SCAN+rVV10 left them after a search in PBEsol, and corrected for its size", "program": "VASP 6.6.1, with our DFT code for the band gap and the permittivities, and pydefect 0.10.1 for the correction", "known_error": "This sort of defect wasn't checked systematically, but donors' levels deeper than 0.1 eV were 0.3 eV from measured ones on average, and anion vacancies' 0.5 eV."}, "notes": ["Charges from +3 to −5 were calculated, in a supercell of 84 atoms whose images lie 9.7 Å apart. There, at one mean-value k-point, away from Γ, VASP relaxed 64 defect structures with PBEsol, and then, with r²SCAN+rVV10, the best at each charge that the defect held. A relaxation stops, often at its first step in the second functional, once it is predicted to gain under 4 meV more in the first or 8 meV in the second, and that gain is counted. One that runs out of steps may have up to 50 meV left. The size correction (after Kumagai and Oba) uses a static permittivity of 3.8 to 18.3 by axis.", "Only the nearest neighbours are listed, so longer bonds may be left out.", "The remaining notes are on the crystal's structure and ground state.", "The gap in r²SCAN+rVV10 is typically 20 to 30% too narrow, by our tests."], "caution": "Some of these results are doubtful; see the notes after them.", "values": {"host_band_gap_eV": 3.1, "stable_charges": [1, 0, -1, -5], "further_charges_may_be_stable": true, "transition_levels": [{"charges": "+1/0", "above_valence_band_eV": 1.26, "below_conduction_band_eV": 1.85}, {"charges": "0/-1", "above_valence_band_eV": 1.44, "below_conduction_band_eV": 1.66}, {"charges": "-1/-5", "above_valence_band_eV": 2.92, "below_conduction_band_eV": 0.18}]}, "structure": {"origin_choice": 2, "cell": {"a": 6.16, "c": 4.156}, "sites": [["V", "2c", 0.25, 0.25, 0.1235], ["P", "2a", 0.25, 0.75, 0], ["O", "2c", 0.25, 0.25, 0.7458], ["O", "8g", 0.0486, 0.7272, 0.7845]], "relaxed_in": "r²SCAN+rVV10", "starting_structure": "a calculated one from the Materials Project"}, "ground_state": {"method": "r²SCAN+rVV10", "program": "our DFT code", "energy_above_hull_meV_per_atom": 21, "magnetic_order": "none"}, "notes_on_the_results": {"notes": ["VASP then ran HSE06 on seven of the defect's structures and on the perfect cell, with the atoms held. Those are the states that were stable in r²SCAN or might become so, and the hybrid hasn't tested any other charge. The valence-band top is the perfect cell's highest level, moved by r²SCAN's step from its k-point to the true top, and the gap of 3.1 eV is HSE06's by our DFT code.", "As the Fermi level rises through the gap, the defect's charge goes from +1 to 0, then −1, then −5. (+1/0) lies 1.26 eV above the valence-band top and 1.85 eV below the conduction-band bottom. (0/−1) lies 1.44 eV above the valence-band top and 1.66 eV below the conduction-band bottom. (−1/−5) lies 2.92 eV above the valence-band top and 0.18 eV below the conduction-band bottom. It takes more than one electron at once (negative U), and there the charge −2 lies 0.16 eV higher, −3 lies 0.41 eV higher and −4 lies 0.07 eV higher.", "Counting from the valence-band top, the study from r²SCAN+rVV10's energies, in the same gap, has (+1/0) at 0.87 eV; (0/−1) at 1.47 eV; (−1/−5) at 2.68 eV.", "At a charge of −5, its 5 nearest O (at first 1.57 to 1.88 Å away) move by up to 0.7 Å outwards. At a charge of −1, one O atom nearby moves 1.7 Å, into the empty site, and then has 2 O at 1.45 to 1.49 Å. At a charge of 0, with one unpaired electron and 75% of the atoms' spin on two O, one O atom nearby moves 1.7 Å, into the empty site, and then has 2 O at 1.47 Å. At a charge of +1, one O atom nearby moves 1.6 Å, into the empty site, and then has 2 O at 1.46 Å, while 2 other O atoms move 0.8 to 0.9 Å, and 5 atoms have between them formed 3 O–O bonds of 1.46 to 1.51 Å.", "At a charge of −4, HSE06 leaves a force of 3.1 eV/Å, net of any in the perfect cell, on an atom of a localised state that misses being stable by 0.07 eV, so that state might gain up to some tenths of an eV by relaxing.", "At a charge of −3 or above, the vacancy's holes can bond the anions around it in many ways. So further starting structures brought those anions together, or moved one towards the empty site. The most promising new structures, if any, were also relaxed in r²SCAN+rVV10, and count where it finds them clearly lower. A still lower one isn't ruled out. That near the conduction-band bottom, and at so high a charge, (−1/−5) may not lie in the gap at all, given the error of the correction for the cell's size. At a charge of −5 the correction for the cell's size is 3.5 eV. It takes the charge as a point, and hasn't been tested here at so high a charge, so what rests on that state is less sure than usual.", "The charge 0 is stable by only 0.09 eV, which is within this method's error, so it may not be stable at all. In the study in r²SCAN, the last electron at a charge of −5 is bound hardly more deeply, if at all, than one that traps itself in the perfect crystal, which gains 0.54 eV with its self-interaction avoided. So it may belong or pass to the host, and that charge may not be stable. In such a compound of V, HSE06's gap may be too wide as well as too narrow, and the levels' depths err with it.", "The remaining notes are on the crystal's structure and ground state.", "The crystal lies 21 meV per atom above another structure of this formula, one from the Materials Project in space group P4/n too but with its atoms arranged differently."]}, "run_times": {"this_property": ["Our DFT code, r²SCAN single point, 2 runs (14 atoms): 7 s (54 k-points) and 11 s (216 k-points) on 4 vCPUs (AMD EPYC).", "Our DFT code, r²SCAN single point with band energies, 3 runs (14 atoms): from 6 s (54 k-points, bands at 6 k-points) to 12 s (54 k-points, bands at 67 k-points) on 4 vCPUs (AMD EPYC), summing to 28 s.", "Our DFT code, HSE06 single point with band energies (14 atoms, 54 k-points, bands at 1 k-point): 34 s on 16 vCPUs (AMD EPYC).", "Our DFT code, r²SCAN DFPT Γ-point phonons, permittivity and Born charges with their ground state (14 atoms, 90 k-points, further k-points of its own for the field's response): 34 s on 16 vCPUs (AMD EPYC).", "pydefect, finite-size charge corrections, 78 runs: 2 to 3 s each on 4 vCPUs, summing to 2.9 min.", "Its runs, timed or not, include those on the perfect crystal, and the semilocal search for the defect's structures."]}}